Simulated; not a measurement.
{"formula": "Ag3HfCl8", "space_group": "C222", "property": "Bader charges", "method": {"name": "r²SCAN+rVV10, with Bader's analysis of the density", "program": "our DFT code", "known_error": "In our tests on over 100 crystals, our DFT code's and VASP's mean charges of an element differed by 0.01 e in the median, and by about 0.3 e at most, in perchlorates, where our DFT code's match a calculation with all the electrons."}, "notes": ["Sites are numbered by element in the order of the structure's list, and are given only where an element's atoms differ by 0.05 e or more.", "A Bader charge is not an oxidation state: in a salt it's usually smaller, and in an alloy it also counts how the atoms share the space.", "Our own script averages the atoms' charges, and gives any maximum of the density on a bond between two like atoms of a non-metal or metalloid to those atoms.", "Electrons between the atoms, as in an electride, count as an atom's unless the density has a maximum there.", "The values leave out spin–orbit coupling.", "The remaining notes are on the crystal's structure and ground state.", "Without a U, r²SCAN+rVV10 can turn an insulating oxide or halide with moments into a metal.", "r²SCAN+rVV10 can give a metal moments that are too large, or that the real one lacks, and can choose the wrong order."], "caution": "The crystal's structure or ground state is in some doubt; see the notes after the results.", "values": {"mean_charges_e": {"Ag": 0.72, "Hf": 2.5, "Cl": -0.58}, "charges_of_unlike_sites_e": {"Cl1": -0.49, "Cl2": -0.6, "Cl3": -0.62}, "mean_basin_volumes_Å3": {"Ag": 18.2, "Hf": 11.4, "Cl": 28.5}}, "structure": {"cell": {"a": 7.077, "b": 10.965, "c": 7.667}, "sites": [["Ag", "2a", 0, 0, 0], ["Ag", "4k", 0.25, 0.25, 0.7637], ["Hf", "2d", 0, 0, 0.5], ["Cl", "4g", 0, 0.2301, 0], ["Cl", "4h", 0, 0.2269, 0.5], ["Cl", "8l", 0.2501, -0.0039, 0.7209]], "relaxed_in": "r²SCAN+rVV10", "starting_structure": "a calculated one from the Alexandria database"}, "ground_state": {"method": "r²SCAN+rVV10", "program": "our DFT code", "energy_above_hull_meV_per_atom": 30, "magnetic_order": "ferromagnetic", "kind_of_order_is_decided_in_this_method": false}, "notes_on_the_results": {"notes": ["The remaining notes are on the crystal's structure and ground state.", "The magnetic order is undecided, since a rougher run with opposed spins, which are slight within the atomic spheres, ended near or below parallel spins and wasn't followed up.", "The ground state's Fermi level lies about 0.6 eV below a gap of about 2.2 eV, with 1 hole between them for every 12 atoms."]}, "run_times": {"this_property": ["Our DFT code, r²SCAN+rVV10 single point with Bader charges (12 atoms, 300 k-points, spin-polarised): 1.7 min on 16 vCPUs (Intel Xeon)."]}}